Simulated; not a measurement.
{"formula": "Hf2Zr2N3", "space_group": "C2/m", "property": "relaxed structure and formation energy", "method": {"name": "r²SCAN", "program": "dft", "known_error": "On compounds other than oxides and halides in our tests, it missed measured formation enthalpies by 0.06 eV per atom and volumes by 1.6% on average. Its competing phases and elements may have used one too. Put on one zero, their energies agreed within 0.13 meV per atom in nine of ten, but about one magnetic run in fifty ended in another state."}, "notes": ["A learned potential took the relaxation's first steps, and DFT finished it. No distortion of lower symmetry was looked for, except any that an order of spins or orbitals brings, so the crystal may be unstable against one.", "The values with spin–orbit coupling rest on a further run, with no atom moved. All the others leave it out.", "The hull is built from a list of measured and predicted phases of these elements, in the same method. Most of those were relaxed by a learned potential and then loosely by DFT, which in a few left the potential's cell as it was.", "In our tests the cohesive energies of 22 transition metals missed by 0.4 eV per atom on average, and a compound carries its elements' errors in proportion.", "The states at the Fermi level are averaged over about 0.1 eV.", "A label such as N1 counts that element's sites, in the structure's order.", "The formation energy is relative to hcp Hf, ω-Zr (lower in r²SCAN than its usual form) and N₂ molecules.", "Our list of phases has no other structure of this formula, so none was compared."], "structure": {"cell": {"a": 10.787, "b": 3.247, "c": 5.536, "beta": 102.08}, "sites": [["Hf", "4i", 0.132, 0, 0.3644], ["Zr", "4i", 0.3755, 0, 0.1289], ["N", "2a", 0, 0, 0], ["N", "4i", 0.2506, 0, 0.7487]], "relaxed_in": "r²SCAN", "before_relaxation": {"source": "a calculated one from the Alexandria database", "space_group": "C2/m", "cell": {"a": 10.81, "b": 3.265, "c": 5.573, "beta": 101.93}, "sites": [["Hf", "4i", 0.1321, 0, 0.364], ["Zr", "4i", 0.3748, 0, 0.1253], ["N", "2a", 0, 0, 0], ["N", "4i", 0.2511, 0, 0.7442]]}}, "values": {"formation_energy_eV_per_atom": -1.684, "energy_above_hull_meV_per_atom": 31, "cohesive_energy_eV_per_atom": 7.18, "band_gap_eV": 0.0, "states_at_fermi_level_per_eV_per_atom": 0.35, "unenhanced_sommerfeld_coefficient_mJ_per_K2_per_mol_of_atoms": 0.82, "density_g_per_cm3": 10.19, "volume_Å3_per_atom": 13.54, "magnetic_order": "none", "formation_energy_with_spin_orbit_eV_per_atom": -1.684, "band_gap_with_spin_orbit_eV": 0.0, "states_at_fermi_level_with_spin_orbit_per_eV_per_atom": 0.35, "dimensions_of_bonding": 3, "is_polar": false, "nearest_neighbours_Å": {"Hf–N": 2.21, "Zr–N": 2.25}, "neighbours": {"Hf": "4 N (1 at 2.21, 2 at 2.23 and 1 at 2.24 Å), 5 Hf (2 at 3.13, 2 at 3.25 and 1 at 3.49 Å) and 7 Zr at 3.16 to 3.26 Å", "Zr": "5 N (1 at 2.25 and 4 at 2.31 Å), 7 Hf at 3.16 to 3.26 Å and 5 Zr (2 at 3.22, 2 at 3.25 and 1 at 3.29 Å)", "N1": "2 Hf at 2.21 Å and 4 Zr at 2.31 Å", "N2": "3 Hf (2 at 2.23 and 1 at 2.24 Å) and 3 Zr (1 at 2.25 and 2 at 2.31 Å)"}, "lowest_mixture_of_other_formulas": [{"formula": "HfZrN2", "space_group": "P6_3/mmc", "share_of_atoms": 0.457, "formation_energy_eV_per_atom": -1.97, "structure_is_from": "Alexandria"}, {"formula": "Hf3N2", "space_group": "R-3m", "share_of_atoms": 0.286, "formation_energy_eV_per_atom": -1.608, "structure_is_from": "the Materials Project"}, {"formula": "Zr2N", "space_group": "P4_2/mnm", "share_of_atoms": 0.257, "formation_energy_eV_per_atom": -1.38, "structure_is_from": "the Materials Project"}], "energy_above_that_mixture_meV_per_atom": 31}, "notes_on_the_results": {"notes": ["The relaxed crystal is itself among the listed phases, one from Alexandria.", "No lower state came from starting with parallel or opposed spins."]}, "run_times": {"relaxation_and_ground_state": ["The learned potential PET-MAD, first guess at the structure, which DFT may not use (7 atoms): 12 s on 4 vCPUs (AMD EPYC).", "r²SCAN single point, 7 runs (7 atoms): from 11 s (96 k-points, spin-polarised) to 35 s (392 k-points, spin-polarised, light settings) on 4 vCPUs (AMD EPYC), summing to 1.9 min.", "r²SCAN single point, 5 runs: from 8 s (7 atoms, 972 k-points) to 16 s (14 atoms, 240 k-points, spin-polarised, light settings) on 16 vCPUs (AMD EPYC), summing to 58 s.", "r²SCAN relaxation, 2 runs (7 atoms): 11 s (432 k-points, 7 steps) and 17 s (972 k-points, 6 steps) on 16 vCPUs (AMD EPYC).", "r²SCAN single point with band energies (7 atoms, 432 k-points, bands at 551 k-points): 7 s on 16 vCPUs (AMD EPYC).", "r²SCAN single point with density of states (7 atoms, 225 k-points, 1,800-point k-mesh for the density of states): 9 s on 16 vCPUs (AMD EPYC).", "r²SCAN+SOC single point with density of states (7 atoms, 225 k-points, 1,800-point k-mesh for the density of states): 24 s on 16 vCPUs (AMD EPYC).", "Together these used 42 vCPU-minutes."]}}